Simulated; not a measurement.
{"film": "amorphous Ga–Zn oxide (Ga:Zn = 1:2)", "defect": "one added H", "method": "Plane-wave PAW DFT in VASP 6.6.1, with the potentials In_d, Ga_d_GW, Zn, O and H, at 450 eV, in a periodic amorphous cell of about 72 metal atoms, made self-consistent at the one k-point (¼, ¼, ¼). Each run begins with a rough one in PBEsol, which in a charged cell gives a BRMIX warning, as it starts from neutral atoms. Every run is a single point at a structure that r²SCAN relaxed in our DFT code, in a cell that a learned potential had quenched. A defect's structure is a minimum from a search about one site. It needn't be the lowest there, nor its charge the stable one. The cell has one defect for about 100 O, and a uniform background cancels any charge. Its O are matched to the perfect film's by the least movement, which also names any vacant site, and a distance from the defect is from the nearest of that site and its H. r²SCAN and LAK are meta-GGAs, and HSE06 is a screened hybrid. A quadrupole coupling, as NMR sees it, is C_Q = eQV_zz/h, where V_zz is the largest principal value in size of the electric field gradient at the nucleus, with the atoms at rest and no spin. η is that tensor's asymmetry, from 0 to 1, and near 1 the sign of C_Q means little. Q is 2.85783 for ²H, −25.58 for ¹⁷O, 772 for ¹¹⁵In, 107 for ⁷¹Ga and 122 for ⁶⁷Zn, in mb (Pyykkö, Mol. Phys. 116, 1328, 2018), the last good to 8%. The cores are frozen, so their polarisation is left out. The atoms described are any H, any hydroxyl's O, the nearest metal to any H on metal and, where electrons are trapped, the nearby metal or pair of metals whose spheres gain most s electrons in r²SCAN. Beside an H, those must also match the metals that hold the electrons in our DFT code. If that leaves no O or no metal, the most changed one is added, which is that within 4 Å whose 1s level the defect moves most, up or down. In, Ga and Zn count as bonded to O within 2.65, 2.35 and 2.5 Å, and to H within 2.45, 2.2 and 2.25, and H to O within 1.3.", "film's_making": "The film is modelled by 7 cubic, periodic and stoichiometric cells of 156 atoms, with no surface and no hydrogen of their own. A learned potential cooled each from a melt, at 30 K/ps from 1,900 to 700 K, at no pressure. Most compositions were cooled more slowly, but those like this one then tend to crystallise. 1 more of this film's cells was dropped for beginning to crystallise. r²SCAN relaxed the cells to zero pressure, though a cube keeps a shear stress of about 1 GPa, and aged them: it put a vacancy (neutral, and +2) or a proton at each O, or a hydride beside each metal atom, relaxed, undid that and relaxed again, and kept any form that was over 0.04 eV lower with no O–O or metal–metal bond. A wider search can still find lower ones. A sputtered or ALD film isn't made so, and its structure may differ.", "known_errors": "Against PySCF's r²SCAN with all electrons in 11 small molecules, the gradients at In, Ga and Zn were on average 10 to 12% too small with the usual potentials, and 2 to 4% with semicore ones, which free the next s and p shells. With either they were about 4% too small at O, and 3% too large at H. In four cells of amorphous InGaZnO₄, semicore potentials raised In's by 10%, Ga's by 9% and Zn's by 4%. No value here is corrected for that. In five defects' cells with the usual potentials, a cutoff of 600 eV or four k-points moved an element's in r²SCAN by under 1% on average. No larger cell was tried, and no second code has repeated a film.", "lab_check": "Against seven measured couplings of Zn, Ga and O in crystalline oxides and hydroxides, r²SCAN's median miss was 20%, which misses our bar of 15%, LAK's 20% and HSE06's 18%. r²SCAN's were 20 to 26% too small at three Ga, 43% at the one Zn, and up to 17% too large at three O. With semicore potentials, which we tried afterwards, its median miss was 18%. We found none at In or H, or in a film.", "series": "Quadrupole couplings: added H atoms in amorphous Ga–Zn oxide (Ga:Zn = 1:2)", "cell": {"name": "cell 3, site 96", "atoms_with_no_defect": "Ga24 Zn48 O84", "side_Å": 12.61, "film's_density_g/cm³": 5.14}, "charge": "−1", "hydrogen_is": "a hydroxyl", "atoms_within_4_Å_of_the_defect_or_described_below,_by_their_numbers_in_this_cell,_xyz_in_Å": "H 156: 0.00 0.00 0.00; O 127: 0.20 -0.12 -0.94; O 116: -2.09 -0.52 0.83; Zn 37: -1.71 -1.25 -0.93; Zn 42: 2.24 -0.36 -0.69; Zn 60: -1.70 1.15 1.55; O 152: 2.15 1.57 -0.22; Zn 46: 0.77 1.88 -1.77; O 139: -0.03 1.73 2.20; O 154: 2.48 -1.51 0.86; Ga 18: 1.66 1.98 1.57; O 96: -2.55 0.07 -2.17; O 106: -2.21 2.75 0.32; Zn 56: -2.50 1.96 -1.57; O 81: -0.87 2.97 -1.98; O 133: 1.16 1.00 -3.47; O 144: 2.63 0.89 2.64; Zn 27: 0.26 -0.71 -3.80; Ga 13: 2.73 -1.02 2.60; Zn 33: -1.14 -3.08 -2.49", "about_this_form": ["A wider search in r²SCAN has since found a lower form at this site and charge.", "Its H is bonded as at charge +1, and metals nearby trap the two further electrons. Except in Ga-rich films with no In, such forms nearly always lie over their site's form at +1 in HSE06, even with the Fermi level at the conduction edge.", "The film doesn't go back once this defect is undone, so its changes include a lasting rearrangement."], "nuclei": [{"nucleus": "²H of atom 156", "is": "a hydroxyl's H", "neighbours_(and_how_many_O_each_metal_has)": "nearest O at 0.969 and 2.31 Å; its O has Zn at 2.08 Å (4 O), Zn at 2.21 Å (3 O), Zn at 2.24 Å (5 O)", "C_Q_MHz": {"r²SCAN": 0.297, "LAK": 0.298, "HSE06": 0.299}, "η": {"r²SCAN": 0.04, "LAK": 0.04, "HSE06": 0.04}}, {"nucleus": "¹⁷O of atom 127", "is": "a hydroxyl's O", "neighbours_(and_how_many_O_each_metal_has)": "Zn at 2.08 Å (4 O), Zn at 2.21 Å (3 O), Zn at 2.24 Å (5 O); H at 0.969 Å", "from_the_defect_Å": 0.97, "in_the_perfect_film": "Zn at 1.92 Å (4 O), Zn at 1.93 Å (4 O), Zn at 1.96 Å (4 O), Zn at 2.16 Å (5 O)", "moved_from_there_Å": 3.99, "in_the_perfect_film_in_r²SCAN": {"C_Q_MHz": -1.3, "η": 0.39}, "C_Q_MHz": {"r²SCAN": -6.62, "LAK": -6.93, "HSE06": -6.66}, "η": {"r²SCAN": 0.24, "LAK": 0.18, "HSE06": 0.26}}, {"nucleus": "⁶⁷Zn of atom 33", "is": "a metal with a share of the trapped electrons", "neighbours": "O at 1.93, 2.04 and 2.05 Å; nearest metal Zn at 2.48 Å", "from_the_defect_Å": 4.13, "in_the_perfect_film": "O at 1.92, 1.93, 1.97 and 2.03 Å; nearest metal Zn at 2.91 Å", "moved_from_there_Å": 0.26, "s_electrons_gained_in_r²SCAN": 0.07, "in_the_perfect_film_in_r²SCAN": {"C_Q_MHz": 20.1, "η": 0.38}, "C_Q_MHz": {"r²SCAN": -16.2, "LAK": -17.0, "HSE06": -17.9}, "η": {"r²SCAN": 0.51, "LAK": 0.49, "HSE06": 0.49}}, {"nucleus": "⁶⁷Zn of atom 37", "is": "a metal with a share of the trapped electrons", "neighbours": "O at 1.94, 2.00 and 2.21 Å; nearest metal Zn at 2.48 Å", "from_the_defect_Å": 2.31, "in_the_perfect_film": "O at 1.87, 1.92, 1.95 and 2.09 Å; nearest metal Zn at 2.95 Å", "moved_from_there_Å": 1.23, "s_electrons_gained_in_r²SCAN": 0.06, "in_the_perfect_film_in_r²SCAN": {"C_Q_MHz": 23.7, "η": 0.74}, "C_Q_MHz": {"r²SCAN": 23.6, "LAK": 24.4, "HSE06": 25.0}, "η": {"r²SCAN": 0.51, "LAK": 0.53, "HSE06": 0.58}}], "other_atoms_within_4_Å": {"columns": "the atom (and its neighbours), its distance from the defect in Å, C_Q in MHz in the perfect film in r²SCAN, the same here in r²SCAN, LAK and HSE06, and η here in r²SCAN", "rows": ["O 116 (Zn3) 2.31 4.87 4.84 4.31 5.08 0.22", "Zn 42 (4 O) 2.37 18.2 15.9 16.5 16.5 0.18", "Zn 60 (4 O) 2.57 37.8 -30.1 30.4 -31.5 0.99", "O 152 (Ga2Zn2, was GaZn2) 2.67 4.54 1.90 1.70 2.01 0.67", "Zn 46 (5 O, was 4 O) 2.69 12.9 8.7 9.1 9.1 0.29", "O 139 (GaZn2) 2.80 5.24 5.70 5.26 5.89 0.50", "O 154 (GaZn2) 3.02 4.80 4.59 -4.16 4.76 0.93", "Ga 18 (4 O) 3.02 11.5 20.5 20.5 21.1 0.51", "O 96 (GaZn3) 3.35 -3.06 3.04 2.84 3.15 0.93", "O 106 (GaZn3) 3.54 -2.52 -2.36 2.23 -2.51 0.98", "Zn 56 (4 O) 3.54 -19.6 23.2 23.5 23.5 0.67", "O 81 (GaZn3) 3.68 -2.66 -3.15 -3.05 -3.23 0.25", "O 133 (GaZn3) 3.79 -2.64 1.94 1.89 1.97 0.73", "O 144 (Ga2Zn) 3.83 5.55 5.07 4.73 5.24 0.42", "Zn 27 (4 O, was 5 O) 3.87 19.6 32.5 33.1 33.3 0.84", "Ga 13 (4 O) 3.90 -18.5 -17.3 -17.5 -18.2 0.70"]}, "run_times": ["r²SCAN ground state, with core levels and field gradients, in VASP, 2 runs (156 to 157 atoms): 485 to 523 s each on 16 vCPUs (AMD EPYC).", "LAK ground state, with core levels and field gradients, in VASP (157 atoms): 667 s on 16 vCPUs (AMD EPYC).", "HSE06 ground state, with core levels and field gradients, in VASP (157 atoms): 2,442 s on 16 vCPUs (Intel Xeon)."]}